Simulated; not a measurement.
{"formula": "Tl3BS3", "space_group": "P2_1/m", "property": "point defect", "of": {"defect": "S on Tl's site", "site": ["Tl", "4f", 0.2772, 0.5517, 0.6728]}, "method": {"name": "r²SCAN supercell at one k-point, searched from several starting structures in PBEsol, corrected for its size, and set against HSE06's band edges", "program": "VASP 6.6.1, with our DFT code for the band edges and the permittivity, and pydefect 0.10.1 for the correction"}, "notes": ["Only the nearest neighbours are listed, so longer bonds may be left out.", "The remaining notes are on the crystal's structure and ground state.", "The gap in r²SCAN is typically 20 to 30% too narrow, by our tests.", "With spin–orbit coupling a gap in r²SCAN is usually too narrow, so it needn't be nearer the real one than the gap without."], "caution": "Some of these results are doubtful; see the notes after them.", "structure": {"cell": {"a": 5.581, "b": 9.807, "c": 6.716, "beta": 97.71}, "sites": [["Tl", "2e", 0.1675, 0.25, 0.0168], ["Tl", "4f", 0.2772, 0.5517, 0.6728], ["B", "2e", 0.6102, 0.25, 0.7393], ["S", "2e", 0.3252, 0.25, 0.5713], ["S", "4f", 0.2497, 0.5881, 0.178]], "relaxed_in": "r²SCAN", "starting_structure": "a measured one from the Crystallography Open Database"}, "values": {"host_band_gap_eV": 1.76, "stable_charges": [1, 0], "further_charges_may_be_stable": true, "transition_levels": [{"charges": "+1/0", "above_valence_band_eV": 0.76, "below_conduction_band_eV": 1.0, "kind": "electron localised at the defect"}], "formation_energy_with_fermi_level_at_valence_band_top_eV": {"+3": 1.03, "+2": 1.18, "+1": 0.33, "0": 1.09}, "formation_energy_with_fermi_level_in_mid_gap_eV": 1.09, "growth_for_these_energies": {"favours_the_defect": "most", "chemical_potentials_from_elements_at_0_K_eV": {"S": -0.01, "Tl": -0.67}, "in_equilibrium_with": ["solid Tl₂S₅ from the Materials Project", "solid Tl₂B₂S₇ (structure by analogy)"]}, "opposite_growth": {"chemical_potentials_from_elements_at_0_K_eV": {"S": -0.94, "Tl": -0.19}, "in_equilibrium_with": ["solid Tl₂S from the Materials Project", "solid Tl₄B₉S₉ (structure by analogy)"], "adds_to_formation_energy_eV": 1.4}, "unpaired_electrons": {"+1": 0, "0": 1}, "capture_of_a_carrier": {"charge_before": 0, "captures": "hole", "zero_phonon_line_eV": 0.76, "relaxation_energy_eV": 0.91, "mean_phonon_energy_meV": 18, "huang_rhys_factor": 50.6, "classical_barrier_to_nonradiative_capture_eV": 0.01, "emission_peak_if_radiative_eV": null, "emission_width_at_300_K_eV": null}}, "ground_state": {"method": "r²SCAN", "program": "our DFT code", "energy_above_hull_meV_per_atom": 0, "magnetic_order": "none"}, "notes_on_the_results": {"notes": ["Charges from +3 to +1 were calculated, in a supercell of 56 atoms whose images lie 11.9 Å apart. There, at one mean-value k-point, away from Γ, VASP relaxed 13 defect structures with PBEsol, and then, with r²SCAN, the best at each charge that the defect held. A relaxation stops, often at its first step in the second functional, once it is predicted to gain under 4 meV more in the first or 8 meV in the second, and that gain is counted. One that runs out of steps may have up to 50 meV left. The size correction (after Kumagai and Oba) uses a static permittivity of 22 to 26 by axis. Of two sites it is on the one that is lowest at a charge of +3, by 0.10 eV in PBEsol. Its other charges were started only there, and on another site its levels may differ.", "Aligned by the mean electrostatic potential, HSE06's valence-band top lies 0.18 eV below r²SCAN's, and its conduction-band bottom 0.07 eV above r²SCAN's, whose gap is 1.52 eV with the supercell's settings. These values leave out spin–orbit coupling, which narrows the ground state's gap by 0.13 eV. Unless it is said below, a deep level stays put while those edges move, so its depth changes by that edge's shift.", "At the level (+1/0) the electron is localised in an antibonding orbital around one S (one with 2 S neighbours). Its energy is taken from the orbital that it fills, in the distorted cell with that orbital empty, since r²SCAN would spread it out, and moves with the conduction-band bottom from r²SCAN to HSE06. It isn't known whether the defect can turn negative, since no starting structure put a second electron into the first one's distortion.", "At a charge of +1, it has 3 S at 2.08 to 3.70 Å and 2 B at 3.16 Å, where Tl had 6 S at 3.02 to 3.52 Å and 2 B at 3.50 Å (of which 3 S are now 3.48 to 4.37 Å away), and lies 0.9 Å off the site. At a charge of 0 the defect has the localised electron. 34% of its orbital is on one S, with 35% in all on two more S nearby. The first S's 2 bonds to S, of 2.08 Å, change by between −0.06 and +0.57 Å. The angle between those two bonds opens from 109° to 118°.", "At a charge of +3 it or the atoms near it can rearrange, but the best such structure that was found misses being stable by 0.70 eV where it comes nearest: it has 2 S at 2.09 Å, where Tl had 6 S at 3.02 to 3.52 Å and 2 B at 3.50 Å (of which 2 B are now 4.44 to 4.82 Å away and 4 S are now 3.98 to 4.64 Å away), and lies 1.6 Å off the site, and one Tl atom has moved 2.0 Å towards the defect's site.", "At a charge of 0 the defect can capture a hole from the valence-band top, which frees 0.76 eV. The atoms then move, by 8.2 amu^½ Å in mass-weighted distance, and give 0.91 eV to phonons, which is more than that, so it gives off no light. Of that relaxation, 0.12 eV is the correction for the cell's size, mostly for the ions' polarisation beyond it. The motion and its forces are only those within the cell. By the forces that set off that motion, the phonons' mean energy is 18 meV, and so the Huang–Rhys factor is 51. The two states' parabolas cross 0.01 eV up, which is the classical barrier to capture without light. Any error in HSE06's gap passes into these energies. Stiff modes rule the phonons' mean energy, so the Huang–Rhys factor is a lower bound. In our tests in GaN, this method's emission peaks were 0.15 to 0.9 eV too low.", "No run was made at a negative charge, since the search stops where PBEsol shows no level of the defect's own for more electrons, so such a state isn't ruled out."], "on_the_method": {"known_error": "This sort of defect wasn't checked systematically, but donors' levels deeper than 0.1 eV were 0.4 eV from measured ones on average, and anion vacancies' 0.6 eV; formation energies were 0.5 eV off for Schottky and Frenkel pairs, nearly all in halides, and a like calculation of neutral oxygen vacancies was 0.8 eV off."}}, "run_times": {"this_property": ["Our DFT code, r²SCAN single point (14 atoms, 36 k-points): 4 s on 4 vCPUs (AMD EPYC).", "Our DFT code, r²SCAN single point (14 atoms, 120 k-points): 9 s on 16 vCPUs (Intel Xeon).", "Our DFT code, HSE06 single point with band energies (14 atoms, 32 k-points, bands at 6 k-points): 3.9 min on 16 vCPUs (Intel Xeon).", "Our DFT code, r²SCAN single point with band energies (14 atoms, 72 k-points, bands at 4 k-points): 10 s on 4 vCPUs (AMD EPYC).", "Our DFT code, r²SCAN DFPT Γ-point phonons, permittivity and Born charges with their ground state (14 atoms, 40 k-points, further k-points of its own for the field's response): 85 s on 16 vCPUs (AMD EPYC).", "Our DFT code, r²SCAN DFPT Γ-point phonons with their ground state (14 atoms, 168 k-points): 70 s on 16 vCPUs (AMD EPYC).", "pydefect, finite-size charge corrections, 27 runs: 1 to 5 s each on 4 vCPUs (AMD EPYC), summing to 81 s.", "Its runs, timed or not, include those on the perfect crystal, and any on an element, but not those behind its hull of competing phases."]}}